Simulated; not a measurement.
{"formula": "Rb2ThI4Br2", "space_group": "C2/m", "property": "spin–orbit splittings at the band edges", "method": {"name": "r²SCAN with spin–orbit coupling", "program": "dft", "known_error": "In our tests on 11 semiconductors with no atom heavier than tellurium, r²SCAN's split-off energies were typically 5% under the measured ones (in Carrier and Wei, arXiv:cond-mat/0403409), while its gaps are usually too narrow, and its spin splittings have had only one test against measurement (Sakano et al., arXiv:1205.3005)."}, "notes": ["The bands, and so the gap, were made self-consistent with spin–orbit coupling, with no atom moved.", "The crystal has an inversion, which with time reversal keeps every level twofold, so no band's spins are split.", "Coordinates of k are in the reciprocal axes of the conventional cell.", "The remaining notes are on the crystal's structure and ground state.", "The gap of a halide in r²SCAN+rVV10 is typically 25 to 35% too narrow, by our tests.", "With spin–orbit coupling a gap in r²SCAN+rVV10 is usually too narrow, so it needn't be nearer the real one than the gap without."], "values": {"r²SCAN_gap_without_the_coupling_eV": 3.59, "r²SCAN_gap_with_the_coupling_eV": 3.45, "valence_top_at": "near k = (0.33, 0, 0)", "conduction_bottom_at": "near k = (0.17, 0, 0.08)", "valence_spin_splitting_meV": 0, "valence_spin_splitting_coefficient_α_eV_Å": 0, "conduction_spin_splitting_meV": 0, "conduction_spin_splitting_coefficient_α_eV_Å": 0}, "structure": {"cell": {"a": 13.784, "b": 8.373, "c": 8.479, "beta": 128.48}, "sites": [["Rb", "4i", 0.2487, 0, 0.7714], ["Th", "2a", 0, 0, 0], ["I", "8j", 0.0408, 0.2571, 0.2947], ["Br", "4i", 0.2541, 0, 0.184]], "relaxed_in": "r²SCAN+rVV10", "starting_structure": "a calculated one from the Alexandria database"}, "ground_state": {"method": "r²SCAN+rVV10", "program": "dft", "energy_above_hull_meV_per_atom": 15, "magnetic_order": "none"}, "notes_on_the_results": {"notes": ["Without the coupling, neither edge is a threefold level that lies clear of the other bands, so no split-off energy is given."]}, "run_times": {"this_property": ["r²SCAN single point, 2 runs (9 atoms): 7 s (3×3×3 k-mesh) and 23 s (5×5×5 k-mesh) on 4 vCPUs (Intel Xeon).", "r²SCAN single point with band energies (9 atoms, 3×3×3 k-mesh, bands at 73 k-points): 13 s on 16 vCPUs (Intel Xeon).", "r²SCAN single point with band energies, 2 runs (9 atoms, 3×3×3 k-mesh): 9 s (bands at 6 k-points) and 16 s (bands at 15 k-points) on 4 vCPUs (Intel Xeon).", "r²SCAN+SOC single point with band energies (9 atoms, 3×3×3 k-mesh, with a search for the band edges over many further k-points): 13 s on 16 vCPUs (Intel Xeon).", "Together these used 11 vCPU-minutes."]}}